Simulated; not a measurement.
{"formula": "SnNb5Se8", "space_group": "C2/m", "property": "electric field gradients and quadrupole couplings", "method": {"name": "r²SCAN", "program": "dft", "known_error": "In our tests on 74 crystals, 83 quadrupole couplings of various elements lay typically 10% from the measured ones, and within 25% four times in five, though small ones can be far off."}, "notes": ["The gradients are for atoms at rest. Vzz is the tensor's principal value of largest size. A coupling is the size of eQVzz/h, for the isotope's tabulated quadrupole moment Q (Stone, IAEA, INDC(NDS)-0833, 2021). A site's number counts its element's sites in the structure's order.", "Spin–orbit coupling is left out, which can move the gradients at and beside Sn. In our tests it moved some heavy elements' by next to nothing, and Bi's in Bi₂Se₃ by over half."], "caution": "Some of these results are doubtful; see the notes after them.", "values": {"sites": {"Sn": {"Vzz_1e21_V_per_m2": -26.6, "asymmetry": 0.26}, "Nb1": {"Vzz_1e21_V_per_m2": -7.46, "asymmetry": 0.28, "Vzz_axis": "towards a neighbouring Se", "isotope": "93Nb", "quadrupole_coupling_size_MHz": 57.7, "highest_NQR_line_MHz": 9.56}, "Nb2": {"Vzz_1e21_V_per_m2": 5.06, "asymmetry": 0.7, "Vzz_axis": "at 32° to its shortest bond (to Se)", "isotope": "93Nb", "quadrupole_coupling_size_MHz": 39.2, "highest_NQR_line_MHz": 6.26}, "Nb3": {"Vzz_1e21_V_per_m2": -4.2, "asymmetry": 0.38, "Vzz_axis": "at 17° to its shortest bond (to Se)", "isotope": "93Nb", "quadrupole_coupling_size_MHz": 32.5, "highest_NQR_line_MHz": 5.36}, "Se1": {"Vzz_1e21_V_per_m2": 6.65, "asymmetry": 0.63}, "Se2": {"Vzz_1e21_V_per_m2": -2.72, "asymmetry": 0.37}, "Se3": {"Vzz_1e21_V_per_m2": -1.89, "asymmetry": 0.07}, "Se4": {"Vzz_1e21_V_per_m2": 7.14, "asymmetry": 0.09}}}, "structure": {"cell": {"a": 18.653, "b": 3.451, "c": 9.376, "beta": 103.19}, "sites": [["Sn", "2a", 0, 0, 0], ["Nb", "2d", 0, 0.5, 0.5], ["Nb", "4i", 0.1404, 0, 0.5015], ["Nb", "4i", 0.2128, 0, 0.8722], ["Se", "4i", 0.0691, 0, 0.6992], ["Se", "4i", 0.2597, 0, 0.3402], ["Se", "4i", 0.3493, 0, 0.9908], ["Se", "4i", 0.4146, 0, 0.6904]], "relaxed_in": "r²SCAN", "starting_structure": "a calculated one from the Materials Project"}, "ground_state": {"method": "r²SCAN", "program": "dft", "energy_above_hull_meV_per_atom": 115, "magnetic_order": "none"}, "notes_on_the_results": {"notes": ["By Löwdin's projections, Nb1's d orbitals hold 4.35 electrons, and dxy + dx²−y² − (dxz + dyz)/2 − dz² is −0.30, with z along the axis of Vzz; Nb2's d orbitals hold 4.16 electrons, and dxy + dx²−y² − (dxz + dyz)/2 − dz² is +0.07, with z along the axis of Vzz; Nb3's d orbitals hold 4.25 electrons, and dxy + dx²−y² − (dxz + dyz)/2 − dz² is −0.23, with z along the axis of Vzz. These counts move charge from anions to cations, so they compare only between sites with like neighbours, and to about 0.03 electron. A positive imbalance makes Vzz more positive, but uneven p orbitals, which aren't counted, often outweigh it.", "At Sn, Se1, Se2, Se3 and Se4, a coarser mesh of k-points may change the gradient by up to a quarter, or by 0.04 × 10²¹ V/m² where it is small."]}, "run_times": {"this_property": ["r²SCAN single point with electric field gradients, 2 runs (14 atoms): 16 s (360 k-points) and 27 s (648 k-points) on 16 vCPUs (AMD EPYC).", "r²SCAN single point (14 atoms, 360 k-points, spin-polarised): 2.1 min on 16 vCPUs (AMD EPYC).", "Together these used 45 vCPU-minutes."]}}